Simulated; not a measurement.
{"what": "The passage of one Zn atom through monolayer 1H-WSe₂ with one Se vacancy in the upper face.", "series": ["Metals through monolayer 1H-WSe₂ with one Se vacancy in the upper face (the metal changes)", "Zn through openings in monolayer 1H-WSe₂ (the opening changes)", "Zn through sheets with one chalcogen vacancy in the upper face (the sheet changes)"], "method": "Plane-wave PAW DFT in our DFT code, with a smooth cutoff about 450 eV, Gaussian smearing of 0.01 eV, a dipole correction and a search for lower electronic states at each minimum and top. Structures, and every value that names no other method, are from r²SCAN+rVV10 on Γ alone, at its own lattice constant. The values of HSE06+rVV10, rev-vdW-DF2, RPBE are single points at those structures, and not their own minima or saddles. HSE06's rVV10 has our DFT code's own fitted damping. RPBE has no dispersion. Each value under energies includes the change that r²SCAN+rVV10 gave on a Γ-centred 3×3 k-mesh. The periodic cell is neutral, with one guest, and the sheet free-standing, with no substrate, metal film or field. Energies are static, with no zero-point or thermal terms, and with collinear spin and no spin–orbit coupling.", "search": "The learned potential PET-MAD-S 1.6 proposed the structures: it dropped the atom on up to ten spots of each face (or of one, where they're alike) and put it at 16 random places in the sheet, all within 2.5 Å of the defect's middle, and relaxed 12 ways through, of which 3 had their minima relaxed in DFT. The minima and tops given here were then relaxed in r²SCAN+rVV10, with every atom free and the cell fixed, the tops by a climbing elastic band. The atom was also dropped into the widest channel, and straight over the potential's best landing, in r²SCAN+rVV10 itself. The path is the lowest over all those hops, which may be joined through copies by symmetry. Hops that looked far lower than the highest weren't climbed. No path was tried on which the atom stays behind in place of one of the sheet's, so a lower route may exist.", "lab_check": "The barriers are unchecked, as we found no measured one for a metal's passage through a known opening. Against related measurements, mostly on supported sheets or bulk crystals, r²SCAN+rVV10 missed two of our marks. Taking a top under the free atom's energy plus 0.3 eV as passable, it gave 4 of 5 reported outcomes (3 of them inferred with DFT's help), but not the only one that was blocked, Au at bilayer silica. For K on graphene it gave a binding 46% (0.46 eV) stronger, and a height just over 7% lower, than those on graphite, against marks of 25% and 7%. It met our marks on 6 bond lengths in graphene's holes (1.2% off on average; 4 are EXAFS fits of N-doped carbon powders) and on adatoms' sites and magnetism (5 of 6 right, but not Co's site).", "known_errors": "The search can miss a lower path or minimum. A second one, with other random starts and twice the effort, moved 5 of 58 random cases' barriers by over 0.1 eV: one down by 0.4 eV (53%), and four up by 8 to 14%. Another learned potential led DFT to a barrier over 0.1 eV lower in 2 of 27 (by 4 to 5%), and to such a deeper minimum in 1 of 28 (by 7% of its binding). Cells about twice as large moved 10 barriers by 0.05 eV on average (1.5% of their mean, but 45% of the smallest), and their binding energies by up to 7%, though the cases that depend most on the k-mesh weren't among them. In 4 cases VASP, on the same structures, differed by up to 0.02 eV in the barrier (at most 8%) and up to 0.13 eV in the binding energy (29% of that one).", "definitions": "A minimum counts if the guest has pulled none of the sheet's atoms from its place and lies within 3.3 Å of the defect's axis, or else only where no other was found. A landing is the lowest such one that an atom dropped from that side relaxed into, which can lie within the sheet, or at which the proposed paths stopped at over 2.2 Å from the middle on that side, if the way from there has the same top. A barrier is the path's top over that landing, so it leaves out the energy to get away again afterwards. The binding energy is the free atom's and the empty sheet's, less that of the deepest minimum that counts, which needn't lie on the path. A height is over the sheet's middle plane, as that lies about the atom. The solid metal is hcp Zn.", "empty_sheet": {"cell": "W27Se53", "unstrained_lattice_constant_A": 3.299, "faces_are_alike": false, "widest_straight_channel_radius_to_the_nuclei_A": 1.81, "cell_moment_muB": {"r²SCAN+rVV10": 0.0, "HSE06+rVV10": 0.0, "rev-vdW-DF2": 0.0, "RPBE": 0.0}, "highest_filled_and_lowest_empty_level_from_the_upper_vacuum_eV": {"r²SCAN+rVV10": [-5.37, -4.03], "HSE06+rVV10": [-5.6, -3.85]}, "about": "This is the lowest form that was found from starts near the plain cut. One whose atoms have hopped to other sites could be lower.", "largest_move_as_the_opening_relaxed_A": 0.21}, "free_atom_moment_muB": {"r²SCAN+rVV10": 0.0, "HSE06+rVV10": 0.0, "rev-vdW-DF2": 0.0, "RPBE": 0.0}, "outcome": "A trap lies on the path, out of which the atom has to climb about 4.0 eV in r²SCAN+rVV10, more than the barrier from above.", "energies": {"barrier_from_above_eV": {"r²SCAN+rVV10": 3.49, "HSE06+rVV10": 3.61, "rev-vdW-DF2": 4.01, "RPBE": 4.38}, "barrier_from_below_eV": {"r²SCAN+rVV10": 3.37, "HSE06+rVV10": 3.49, "rev-vdW-DF2": 3.92, "RPBE": 4.4}, "binding_energy_eV": {"r²SCAN+rVV10": 0.89, "HSE06+rVV10": 1.06, "rev-vdW-DF2": 0.3, "RPBE": -0.25}, "top_over_the_free_atom_eV": {"r²SCAN+rVV10": 3.19, "HSE06+rVV10": 3.28, "rev-vdW-DF2": 3.79, "RPBE": 4.53}, "top_over_the_deepest_minimum_eV": {"r²SCAN+rVV10": 4.09, "HSE06+rVV10": 4.33, "rev-vdW-DF2": 4.09, "RPBE": 4.28}, "deepest_minimum_over_the_solid_metal_eV": {"r²SCAN+rVV10": 0.79}, "top_over_the_solid_metal_eV": {"r²SCAN+rVV10": 4.88}, "deepest_minimum_over_an_adatom_on_the_perfect_sheet_eV": {"r²SCAN+rVV10": -0.71, "HSE06+rVV10": -0.84, "rev-vdW-DF2": -0.16, "RPBE": 0.12}, "top_over_an_adatom_on_the_perfect_sheet_eV": {"r²SCAN+rVV10": 3.38, "HSE06+rVV10": 3.49, "rev-vdW-DF2": 3.93, "RPBE": 4.4}}, "agreement": {"barrier_from_above": "The 4 functionals span 0.89 eV (26% of r²SCAN+rVV10's value), and agree on the sign.", "binding_energy": "The 4 functionals span 1.31 eV (147% of r²SCAN+rVV10's value), and differ in sign.", "top_over_the_free_atom": "The 4 functionals span 1.34 eV (42% of r²SCAN+rVV10's value), and agree on the sign."}, "landing_from_above": {"height_A": 3.77, "nearest_neighbours_A": {"Se": [3.75, 3.75, 3.75, 3.75, 3.75, 3.75], "W": [4.12, 4.12, 4.12]}, "guest_hirshfeld_moment_muB": 0.0, "guest_bader_charge_e": 0.02, "largest_move_of_a_sheet_atom_A": 0.01, "cell_moment_muB": {"r²SCAN+rVV10": 0.0, "HSE06+rVV10": 0.0, "rev-vdW-DF2": 0.0, "RPBE": 0.0}, "highest_filled_and_lowest_empty_level_from_the_upper_vacuum_eV": {"r²SCAN+rVV10": [-5.44, -4.11], "HSE06+rVV10": [-5.66, -3.93]}}, "landing_from_below": {"height_A": -4.55, "nearest_neighbours_A": {"Se": [3.44, 3.44, 3.46]}, "guest_hirshfeld_moment_muB": 0.0, "guest_bader_charge_e": 0.05, "largest_move_of_a_sheet_atom_A": 0.02, "cell_moment_muB": {"r²SCAN+rVV10": 0.0, "HSE06+rVV10": 0.0, "rev-vdW-DF2": 0.0, "RPBE": 0.0}, "highest_filled_and_lowest_empty_level_from_the_upper_vacuum_eV": {"r²SCAN+rVV10": [-5.37, -4.03], "HSE06+rVV10": [-5.6, -3.86]}}, "deepest_minimum": {"height_A": 1.7, "nearest_neighbours_A": {"W": [2.6, 2.6, 2.6]}, "guest_hirshfeld_moment_muB": 0.23, "guest_bader_charge_e": 0.23, "largest_move_of_a_sheet_atom_A": 0.2, "cell_moment_muB": {"r²SCAN+rVV10": 2.0, "HSE06+rVV10": 2.0, "rev-vdW-DF2": 2.0, "RPBE": 2.0}, "highest_filled_and_lowest_empty_level_from_the_upper_vacuum_eV": {"r²SCAN+rVV10": [-4.94, -4.19], "HSE06+rVV10": [-5.24, -4.02]}}, "top_of_the_path": {"height_A": -0.52, "nearest_neighbours_A": {"Se": [2.29, 2.44, 2.45], "W": [2.45, 2.54, 2.72]}, "guest_hirshfeld_moment_muB": 0.07, "guest_bader_charge_e": 0.33, "sheet_bonds_opened": ["Se–W from 2.54 to 3.60 Å", "Se–W from 2.52 to 4.36 Å"], "sheet_bonds_made": ["Se–W from 4.02 to 2.63 Å", "Se–W from 4.07 to 2.70 Å"], "largest_move_of_a_sheet_atom_A": 1.44, "cell_moment_muB": {"r²SCAN+rVV10": 0.0, "HSE06+rVV10": 0.0, "rev-vdW-DF2": 0.0, "RPBE": 0.0}, "highest_filled_and_lowest_empty_level_from_the_upper_vacuum_eV": {"r²SCAN+rVV10": [-4.93, -4.52], "HSE06+rVV10": [-5.16, -4.43]}, "energy_of_bending_the_sheet_alone_eV": 5.03}, "path": {"about": "From above to below, in r²SCAN+rVV10, without the finer mesh. Energies count from the landing from above, and the images' include the smearing's entropy.", "steps": [{"minimum_eV": 0.0, "height_A": 3.77, "nearest_neighbours_A": {"Se": [3.75, 3.75, 3.75, 3.75, 3.75, 3.75], "W": [4.12, 4.12, 4.12]}}, {"hop": "climbed", "top_eV": 0.19, "images_height_A": [3.77, 2.83, 2.37, 2.1, 1.7], "images_eV": [0.0, 0.19, -0.13, -0.25, -0.61], "images_cell_moment_muB": [0.0, 0.0, 2.0, 2.0, 2.0]}, {"minimum_eV": -0.61, "height_A": 1.7, "nearest_neighbours_A": {"W": [2.6, 2.6, 2.6]}}, {"hop": "climbed", "top_eV": 3.43, "images_height_A": [1.7, 1.6, 0.75, -0.52, -1.31, -2.25, -3.83, -4.62, -4.56], "images_eV": [-0.61, 1.66, 2.76, 3.43, 2.77, 1.92, 0.24, 0.14, 0.11], "images_cell_moment_muB": [2.0, 0.0, 0.0, 0.0, 0.0, 0.0, 0.0, 0.0, 0.0]}, {"minimum_eV": 0.11, "height_A": -4.56, "nearest_neighbours_A": {"Se": [3.47, 3.49, 3.49]}}, {"hop": "not climbed, as it looked far lower than the highest"}, {"minimum_eV": 0.12, "height_A": -4.55, "nearest_neighbours_A": {"Se": [3.44, 3.44, 3.46]}}], "crosses_this_far_from_the_axis_A": 1.9, "higher_paths_tops_eV": [3.77, 3.84]}, "structures": {"about": "Cartesian positions in Å, from r²SCAN+rVV10, of the guest and of 24 of the sheet's atoms about its way.", "cell": [[14.846, 8.572, 0.0], [-14.846, 8.572, 0.0], [0.0, 0.0, 17.0]], "empty": ["W 3.27 -1.89 -0.04", "W 1.53 0.88 -0.10", "Se 3.18 0.00 1.62", "Se 3.28 0.02 -1.70", "W -1.53 0.88 -0.10", "Se 0.00 0.00 -1.87", "Se -1.59 2.75 1.62", "Se -1.66 2.83 -1.70", "W 0.00 3.77 -0.04", "Se 1.59 2.75 1.62", "Se 1.66 2.83 -1.70", "W -1.63 -4.74 0.00", "W -3.27 -1.89 -0.04", "Se -1.59 -2.75 1.62", "Se -1.62 -2.85 -1.70", "W 1.63 -4.74 0.00", "W 0.00 -1.77 -0.10", "Se 1.59 -2.75 1.62", "Se 1.62 -2.85 -1.70", "Se -4.90 -2.83 1.66", "Se -4.95 -2.86 -1.66", "W -4.92 0.96 0.00", "Se -3.18 0.00 1.62", "Se -3.28 0.02 -1.70"], "landing_from_above": ["Zn 0.00 -0.01 3.62", "W 3.26 -1.88 -0.03", "W 1.53 0.88 -0.11", "Se 3.17 0.01 1.62", "Se 3.28 0.02 -1.70", "W -1.53 0.88 -0.11", "Se 0.00 0.00 -1.88", "Se -1.59 2.75 1.62", "Se -1.66 2.83 -1.70", "W 0.00 3.77 -0.04", "Se 1.59 2.75 1.62", "Se 1.66 2.83 -1.70", "W -1.63 -4.74 0.00", "W -3.26 -1.88 -0.04", "Se -1.58 -2.75 1.62", "Se -1.62 -2.86 -1.70", "W 1.63 -4.74 0.00", "W 0.00 -1.77 -0.11", "Se 1.58 -2.75 1.62", "Se 1.62 -2.86 -1.70", "Se -4.90 -2.83 1.66", "Se -4.95 -2.86 -1.66", "W -4.92 0.96 0.00", "Se -3.17 0.01 1.62", "Se -3.29 0.02 -1.70"], "landing_from_below": ["Zn 0.00 -2.08 -4.64", "W 3.27 -1.88 -0.04", "W 1.53 0.88 -0.10", "Se 3.18 0.00 1.62", "Se 3.29 0.02 -1.70", "W -1.53 0.88 -0.10", "Se 0.00 0.01 -1.88", "Se -1.59 2.75 1.62", "Se -1.66 2.83 -1.70", "W 0.00 3.77 -0.04", "Se 1.59 2.75 1.62", "Se 1.66 2.83 -1.70", "W -1.63 -4.74 0.00", "W -3.27 -1.88 -0.04", "Se -1.58 -2.75 1.61", "Se -1.63 -2.86 -1.70", "W 1.63 -4.74 0.00", "W 0.00 -1.77 -0.12", "Se 1.58 -2.75 1.61", "Se 1.63 -2.86 -1.71", "Se -4.90 -2.83 1.66", "Se -4.95 -2.86 -1.66", "W -4.92 0.96 0.01", "Se -3.18 0.00 1.62", "Se -3.29 0.02 -1.70"], "deepest_minimum": ["Zn 0.00 0.00 1.67", "W 3.28 -1.89 -0.01", "W 1.68 0.97 -0.06", "Se 3.26 0.00 1.66", "Se 3.32 0.00 -1.70", "W -1.68 0.97 -0.06", "Se 0.00 0.00 -1.68", "Se -1.63 2.83 1.66", "Se -1.66 2.88 -1.70", "W 0.00 3.79 -0.01", "Se 1.63 2.83 1.66", "Se 1.66 2.88 -1.71", "W -1.65 -4.75 0.00", "W -3.28 -1.89 -0.01", "Se -1.63 -2.83 1.66", "Se -1.66 -2.88 -1.70", "W 1.65 -4.75 0.00", "W 0.00 -1.94 -0.06", "Se 1.63 -2.83 1.66", "Se 1.66 -2.88 -1.71", "Se -4.93 -2.85 1.66", "Se -4.95 -2.86 -1.66", "W -4.94 0.95 0.00", "Se -3.26 0.00 1.66", "Se -3.32 0.00 -1.70"], "top_of_the_path": ["Zn -1.03 -1.56 -0.70", "W 3.60 -2.15 0.07", "W 1.58 1.37 -0.15", "Se 3.02 -0.02 1.61", "Se 3.23 -0.09 -1.59", "W -1.59 1.05 -0.18", "Se 0.09 0.24 -1.91", "Se -1.59 2.80 1.61", "Se -1.69 2.96 -1.77", "W -0.02 3.88 -0.07", "Se 1.57 2.96 1.70", "Se 1.66 3.12 -1.86", "W -1.77 -4.85 -0.10", "W -3.48 -1.95 -0.18", "Se -1.58 -2.84 1.32", "Se -2.01 -3.14 -2.04", "W 1.72 -4.86 0.04", "W 1.28 -1.11 -0.03", "Se 1.72 -2.89 1.70", "Se 1.75 -2.95 -1.63", "Se -4.95 -2.87 1.64", "Se -5.15 -2.94 -1.74", "W -4.94 0.94 -0.03", "Se -3.17 -0.04 1.51", "Se -3.36 0.05 -1.78"]}, "run_times": ["relaxation with r²SCAN+rVV10 in our DFT code (3 atoms): 8 s on 8 vCPUs (AMD EPYC).", "starting structures, relaxed by the learned potential PET-MAD-S 1.6 (80 atoms): 46 s on 4 vCPUs (AMD EPYC).", "r²SCAN+rVV10 relaxations in our DFT code, with searches for lower electronic states, 23 runs (80 to 81 atoms): 137 to 360 s each on 16 vCPUs (AMD EPYC, Intel Xeon).", "a search for resting places and paths, by the learned potential PET-MAD-S 1.6 (81 atoms): 1,004 s on 8 vCPUs (AMD EPYC).", "r²SCAN+rVV10 climbing elastic band in our DFT code, with a search for lower electronic states at its top, 4 runs (81 atoms): 4,056 to 5,130 s each on 16 vCPUs (Intel Xeon, Intel Xeon 6975P-C).", "single points in our DFT code, with searches for lower electronic states, by r²SCAN+rVV10, rev-vdW-DF2, RPBE, 6 runs (1 to 81 atoms): 27 to 1,641 s each on 16 vCPUs (AMD EPYC, AMD EPYC 9755, Intel Xeon).", "HSE06+rVV10 single point in our DFT code, started from r²SCAN+rVV10's, with searches for lower electronic states, 2 runs (81 atoms): 2,425 to 2,551 s each on 16 vCPUs (AMD EPYC 9755, Intel Xeon).", "HSE06+rVV10 single point in our DFT code, started from r²SCAN+rVV10's, with searches for lower electronic states, 3 runs (80 to 81 atoms): 42 to 50 s each on one H100.", "single points in our DFT code, with searches for lower electronic states, by r²SCAN+rVV10 (80 atoms): 437 s on 16 vCPUs (Intel Xeon 6975P-C).", "HSE06+rVV10 single point in our DFT code, started from r²SCAN+rVV10's, with searches for lower electronic states (1 atoms): 12 s on one H200.", "r²SCAN+rVV10 relaxation of the solid metal in our DFT code (2 atoms): 20 s on 8 vCPUs (AMD EPYC)."]}